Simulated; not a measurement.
{"formula": "Ba2PdZn3", "space_group": "Fmmm", "property": "orbital make-up of the electronic states", "method": {"name": "r²SCAN, with Löwdin's projections of the states", "program": "our DFT code", "known_error": "In our tests on 61 crystals, our DFT code and VASP agreed within 0.05 eV on a centre and 1 point on a share nine times in ten, but another choice of orbitals often changes a share by 10 to 60% of itself, and typically moves a centre by 0.1 eV, or by 0.3 for an early metal's d and 0.7 for a metal's p."}, "notes": ["Our DFT code projects the states on free atoms' orbitals, made orthogonal by Löwdin's method, and our own script averages over energy, so counts and shares are approximate.", "A shell's centre is the mean energy of the middle 80% of its filled states, over all its element's atoms, and its marks are the means around their 10% and 90% points. Its count includes its share of the bonds, so a formally empty shell has one too.", "In our tests against measurement (in arXiv:1505.05245 and arXiv:2007.11150), r²SCAN put the d states of Zn and Cd 1.6 to 3.2 eV too high.", "Energies are from the Fermi level, and states are counted down to −12 eV, or −17 for Ba 5p and Zn 3d. A shell may have gaps between its marks, so its centre is a mean and needn't be a level. Weight in a distant band can pull a mark far out, and the centre too.", "Densities of states are of both spins, and are converged to about 5%, except beside narrow peaks and in dips. Those at the Fermi level are averaged over about 0.1 eV, so beside a steep edge they take in its tail.", "The empty d shell of Ba is projected on for the shares, and not for the counts.", "The d shell of Ba is wide enough to take in part of the neighbours' states, so its weight at the Fermi level can be too high.", "These states are calculated without spin–orbit coupling, which would split Ba 5p."], "caution": "Some of these results are doubtful; see the notes after them.", "values": {"filled_shells": {"Ba 5p": {"electrons_per_atom": 6.0, "centre_eV": -13.92, "lower_mark_eV": -14.1, "upper_mark_eV": -13.8}, "Pd 4d": {"electrons_per_atom": 9.7, "centre_eV": -2.75, "lower_mark_eV": -3.6, "upper_mark_eV": -2.3}, "Zn 3d": {"electrons_per_atom": 10.0, "centre_eV": -7.42, "lower_mark_eV": -7.7, "upper_mark_eV": -7.2}}, "states_at_the_fermi_level_per_eV_per_atom": 0.55, "mean_states_per_eV_per_atom_in_ranges_from_the_fermi_level": {"−1.5 to 0 eV": 0.4, "−0.3 to 0 eV": 0.68, "0 to 0.3 eV": 0.58, "0 to 1.5 eV": 0.84}, "shares_at_the_fermi_level_percent": {"Ba 5d": 46, "Pd 4d": 3, "Zn 3d": 1, "the rest": 50}, "states_at_the_fermi_level_per_eV_per_atom_of_its_element": {"Ba 5d": 0.77, "Pd 4d": 0.11, "Zn 3d": 0.006}}, "structure": {"cell": {"a": 9.14, "b": 9.198, "c": 15.636}, "sites": [["Ba", "8f", 0.25, 0.25, 0.25], ["Ba", "8g", 0.2441, 0, 0], ["Pd", "8i", 0, 0, 0.165], ["Zn", "8i", 0, 0, 0.33], ["Zn", "16m", 0, 0.2472, 0.085]], "relaxed_in": "r²SCAN", "starting_structure": "a calculated one from the Alexandria database"}, "ground_state": {"method": "r²SCAN", "program": "our DFT code", "energy_above_hull_meV_per_atom": 39, "magnetic_order": "none"}, "notes_on_the_results": {"notes": ["Within 1.5 eV of the Fermi level the density of states, per eV and atom and averaged over about 0.1 eV, is highest (1.10) at +0.65 eV. Within 1.5 eV of the Fermi level it is lowest (0.24) at −0.90 eV.", "The rest of the states lies in shells that aren't named, such as most elements' outer s, or in no orbital, as between the atoms. At the Fermi level it is so large that the named shells are a poor description. Most metals' empty p shells aren't projected on, so their neighbours' counts and shares take in part of that weight."]}, "run_times": {"this_property": ["Our DFT code, r²SCAN single point with density of states, 2 runs (12 atoms, 6×6×6 k-mesh, 11×11×11 k-mesh for the density of states): 43 to 48 s each on 16 vCPUs (AMD EPYC).", "Of these, the runs added for the analysis of the shells (methods run: r²SCAN) used 11 vCPU-minutes.", "Of these, the runs added for the analysis of the Fermi level (methods run: r²SCAN) used 13 vCPU-minutes.", "A calculation may also rest on runs that weren't added for it."]}}